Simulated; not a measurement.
{"material": "amorphous Al₀.₅Sm₀.₅O₁.₀₉N₀.₂₇ on Si", "family": "amorphous insulators on silicon, germanium and other cubic channels", "design": {"channel": "Si", "host": "Sm", "guest": "Al", "share": 0.5, "nitrogen": 0.2}, "what": "one cell of amorphous Al₀.₅Sm₀.₅O₁.₀₉N₀.₂₇", "formula": "Al23Sm23N12O51", "method": "Quenched from the melt with the learned potential PET-MAD, which also gave the vibrations, and relaxed with its cell in r²SCAN (our DFT code). The gap with vibrations is from one snapshot, so its difference from the gap at rest is noisy. A gap is at Γ. It passes over one filled level for every 20 anions, and up to as many empty ones that are spread over fewer than ten atoms. The optical permittivity is from r²SCAN in VASP.", "check_against_measurements": {"summary": "This method failed its check, against internal photoemission from one group on 12 channels and photoemission from seven groups on silicon. Between channels, a change in the insulator's conduction edge over the channel's valence edge was 0.68 eV off (root mean square), where 0.5 was allowed and predicting no change gives 0.70. A change of insulator was 0.69 eV off for electrons, against 0.64, and 0.87 for holes, against 0.92. Without silica, both were about twice as far off as predicting no change. Against internal photoemission, the conduction edges of insulators other than silica lay 0.5 eV too low on silicon, on average, and 0.5 eV too high on germanium. Barriers for holes were 0.7 eV too high on average, and Al₂O₃'s and HfO₂'s on silicon 0.9 to 2.3 eV too high. Nine of the alloy channels weren't compared, SiGe among them. The channel's gap, which the barrier for electrons subtracts, is unchecked, as are the density, the permittivity and the bonds.", "properties": {}}, "known_limit": "Where our DFT code holds a lanthanide's 4f shell in the core, it uses pslibrary's PAW files with an added f projector. That projector was set by agreement with VASP, so a repeat in VASP isn't wholly independent.", "caveats": ["The learned potential treated Sm as Y. DFT has Sm with its 4f shell in the core, so the edges leave out any 4f levels.", "By our own rule, a cell is partly crystallised if its cations' strongest Bragg peak is over half a perfect crystal's. Glassy ones have 0.15 to 0.4 of it, and some lie between.", "The hybrid's gaps of these glasses can miss those of real films by about 2 eV either way. Silica's is 9.9 eV against a measured 8.9 (Afanas'ev and Stesmans, 2000)."], "quench_ps": 13.8, "partly_crystallised": false, "density_g_cm3": 5.464, "optical_permittivity_zz": 3.767, "gap_ev": {"r2scan": 3.313, "hse06": 4.119, "dielectric_dependent_pbe0": 4.967, "dielectric_dependent_pbe0_with_vibrations": 4.914}, "cations": {"Al": {"anions_around": 4.087, "median_bond_angstrom": 1.803}, "Sm": {"anions_around": 6.348, "median_bond_angstrom": 2.399}}, "largest_force_left_ev_angstrom": 0.034, "structure_from_learned_potential": {"lattice_angstrom": [[11.462, 0.0, 0.0], [0.0, 11.462, 0.0], [0.0, 0.0, 11.462]], "sites_fractional": [["Sm", 0.89, 0.7114, 0.4866], ["O", 0.2603, 0.0258, 0.4164], ["N", 0.2168, 0.2049, 0.5627], ["Sm", 0.0884, 0.1252, 0.1461], ["Al", 0.2335, 0.3591, 0.5942], ["Sm", 0.6575, 0.9258, 0.2951], ["O", 0.9188, 0.5346, 0.3992], ["Al", 0.6586, 0.5814, 0.1008], ["Al", 0.5045, 0.463, 0.5723], ["O", 0.5263, 0.1146, 0.8984], ["Al", 0.2249, 0.4518, 0.1402], ["N", 0.7821, 0.6883, 0.8727], ["Sm", 0.3092, 0.7817, 0.7289], ["Al", 0.793, 0.0076, 0.8396], ["Al", 0.1102, 0.8586, 0.1505], ["Al", 0.1728, 0.1575, 0.4167], ["Sm", 0.352, 0.782, 0.0275], ["Sm", 0.6287, 0.955, 0.6018], ["Al", 0.4457, 0.524, 0.3003], ["O", 0.6812, 0.3048, 0.8065], ["O", 0.8275, 0.0696, 0.9745], ["O", 0.4694, 0.8745, 0.3074], ["O", 0.5123, 0.1157, 0.5967], ["Sm", 0.0806, 0.968, 0.844], ["O", 0.0369, 0.1258, 0.7405], ["O", 0.7377, 0.7915, 0.6418], ["Al", 0.1695, 0.203, 0.722], ["O", 0.7976, 0.7976, 0.3353], ["O", 0.1378, 0.1438, 0.9617], ["N", 0.1571, 0.3631, 0.7476], ["N", 0.7081, 0.4914, 0.9788], ["O", 0.5716, 0.5462, 0.2171], ["O", 0.6107, 0.0613, 0.1719], ["O", 0.4717, 0.917, 0.7385], ["Sm", 0.9176, 0.1105, 0.5943], ["O", 0.0817, 0.712, 0.4678], ["Sm", 0.764, 0.4106, 0.6738], ["N", 0.3631, 0.4185, 0.2032], ["O", 0.9863, 0.5455, 0.9972], ["Al", 0.7113, 0.7885, 0.9712], ["O", 0.2511, 0.884, 0.8919], ["Sm", 0.6072, 0.2224, 0.4371], ["N", 0.544, 0.5836, 0.6709], ["Sm", 0.053, 0.5302, 0.6745], ["Sm", 0.1418, 0.883, 0.4857], ["Sm", 0.5081, 0.2463, 0.7425], ["N", 0.231, 0.4055, 0.9941], ["Sm", 0.3064, 0.4855, 0.8199], ["O", 0.5695, 0.7816, 0.4908], ["Al", 0.4273, 0.7716, 0.4225], ["O", 0.6856, 0.0413, 0.4396], ["O", 0.9905, 0.7417, 0.1776], ["Al", 0.8436, 0.7414, 0.2041], ["O", 0.1752, 0.9252, 0.6719], ["O", 0.3877, 0.666, 0.8822], ["Sm", 0.7924, 0.2178, 0.1656], ["N", 0.3569, 0.6425, 0.3587], ["O", 0.7595, 0.0611, 0.7011], ["O", 0.9462, 0.9386, 0.4901], ["O", 0.7847, 0.8448, 0.0974], ["N", 0.0127, 0.1524, 0.3947], ["O", 0.2077, 0.6186, 0.7235], ["Al", 0.8744, 0.9702, 0.0785], ["O", 0.4579, 0.9345, 0.0046], ["O", 0.6742, 0.9118, 0.8831], ["O", 0.1139, 0.5243, 0.2062], ["O", 0.9466, 0.6863, 0.671], ["O", 0.5931, 0.7085, 0.0311], ["Al", 0.5301, 0.9614, 0.8729], ["Al", 0.9574, 0.0081, 0.35], ["Al", 0.0582, 0.6267, 0.1027], ["Sm", 0.3148, 0.0693, 0.9551], ["N", 0.4774, 0.3979, 0.9079], ["O", 0.2211, 0.2097, 0.2729], ["Al", 0.3644, 0.2652, 0.2413], ["Sm", 0.3729, 0.0229, 0.2582], ["O", 0.8825, 0.3011, 0.5793], ["Al", 0.6371, 0.681, 0.5872], ["O", 0.1411, 0.4462, 0.5084], ["Al", 0.5479, 0.1414, 0.0575], ["O", 0.9086, 0.4585, 0.803], ["O", 0.6013, 0.3404, 0.5934], ["O", 0.7373, 0.5794, 0.5285], ["Al", 0.8467, 0.7662, 0.752], ["Sm", 0.9455, 0.3453, 0.4076], ["O", 0.9706, 0.2658, 0.102], ["Al", 0.385, 0.3492, 0.0299], ["O", 0.3762, 0.4007, 0.6375], ["N", 0.7627, 0.3158, 0.3311], ["Sm", 0.5682, 0.5957, 0.8608], ["O", 0.6446, 0.2599, 0.0562], ["O", 0.0221, 0.9439, 0.0499], ["O", 0.9037, 0.9021, 0.8062], ["O", 0.5216, 0.4562, 0.4189], ["Sm", 0.1735, 0.5832, 0.382], ["O", 0.7851, 0.6067, 0.1818], ["O", 0.3062, 0.1408, 0.7736], ["O", 0.2432, 0.9575, 0.1307], ["Al", 0.8494, 0.549, 0.9197], ["Sm", 0.7194, 0.5058, 0.3473], ["Al", 0.6357, 0.3587, 0.942], ["O", 0.0752, 0.9306, 0.2859], ["O", 0.8696, 0.0363, 0.2196], ["O", 0.4498, 0.1903, 0.3402], ["Sm", 0.0516, 0.343, 0.9323], ["O", 0.3368, 0.8349, 0.534], ["N", 0.3971, 0.1957, 0.094], ["O", 0.1789, 0.7258, 0.0875], ["Sm", 0.3387, 0.0401, 0.6027]]}, "structure_after_r2scan": {"lattice_angstrom": [[11.819, -0.039, 0.232], [-0.039, 11.473, 0.02], [0.232, 0.02, 11.351]], "sites_fractional": [["Sm", 0.8924, 0.7093, 0.4803], ["O", 0.2468, 0.034, 0.3933], ["N", 0.2091, 0.2113, 0.5524], ["Sm", 0.0793, 0.1036, 0.1644], ["Al", 0.2423, 0.3633, 0.5898], ["Sm", 0.6593, 0.9222, 0.2872], ["O", 0.9035, 0.5341, 0.3868], ["Al", 0.655, 0.5896, 0.1043], ["Al", 0.5024, 0.467, 0.5713], ["O", 0.5255, 0.1168, 0.9028], ["Al", 0.1982, 0.3867, 0.1679], ["N", 0.789, 0.6897, 0.8798], ["Sm", 0.323, 0.787, 0.7298], ["Al", 0.7949, 0.0095, 0.838], ["Al", 0.1037, 0.8375, 0.1516], ["Al", 0.1606, 0.1615, 0.4108], ["Sm", 0.3507, 0.7769, 0.0443], ["Sm", 0.6323, 0.9594, 0.6078], ["Al", 0.4435, 0.52, 0.295], ["O", 0.6775, 0.3314, 0.8057], ["O", 0.8437, 0.0705, 0.9681], ["O", 0.4758, 0.8717, 0.2971], ["O", 0.5177, 0.1212, 0.5966], ["Sm", 0.0797, 0.965, 0.8428], ["O", 0.0394, 0.1336, 0.7434], ["O", 0.7286, 0.7876, 0.6509], ["Al", 0.1688, 0.2065, 0.7149], ["O", 0.8357, 0.8396, 0.3281], ["O", 0.1301, 0.1314, 0.9664], ["N", 0.1606, 0.3663, 0.7427], ["N", 0.7185, 0.4942, 0.9933], ["O", 0.5648, 0.5235, 0.2043], ["O", 0.6047, 0.0708, 0.1759], ["O", 0.4837, 0.9153, 0.7552], ["Sm", 0.9253, 0.1181, 0.5893], ["O", 0.0884, 0.6975, 0.478], ["Sm", 0.7793, 0.421, 0.6599], ["N", 0.3477, 0.4199, 0.2125], ["O", 0.9853, 0.534, 0.0006], ["Al", 0.7136, 0.7904, 0.9736], ["O", 0.2545, 0.8833, 0.8975], ["Sm", 0.6026, 0.2224, 0.4307], ["N", 0.5252, 0.5976, 0.662], ["Sm", 0.0654, 0.5413, 0.6623], ["Sm", 0.1405, 0.8819, 0.4853], ["Sm", 0.5136, 0.2551, 0.7452], ["N", 0.2274, 0.3862, 0.0078], ["Sm", 0.3028, 0.4839, 0.8296], ["O", 0.5818, 0.7856, 0.4771], ["Al", 0.4398, 0.7755, 0.4178], ["O", 0.6885, 0.0421, 0.4331], ["O", 0.9856, 0.7173, 0.1734], ["Al", 0.8483, 0.7517, 0.2021], ["O", 0.186, 0.9319, 0.6699], ["O", 0.3901, 0.6673, 0.8894], ["Sm", 0.7918, 0.214, 0.1527], ["N", 0.3737, 0.65, 0.3511], ["O", 0.7592, 0.0714, 0.7049], ["O", 0.9473, 0.9272, 0.504], ["O", 0.7873, 0.8493, 0.0955], ["N", 0.0111, 0.1296, 0.3854], ["O", 0.2086, 0.6269, 0.7372], ["Al", 0.8822, 0.9669, 0.0701], ["O", 0.4537, 0.9428, 0.0228], ["O", 0.677, 0.919, 0.8944], ["O", 0.0964, 0.4863, 0.2162], ["O", 0.9364, 0.6842, 0.6676], ["O", 0.5932, 0.715, 0.033], ["Al", 0.5341, 0.9629, 0.8893], ["Al", 0.9391, 0.9748, 0.3512], ["Al", 0.0594, 0.5977, 0.1127], ["Sm", 0.3109, 0.0743, 0.9491], ["N", 0.4795, 0.4091, 0.9228], ["O", 0.2027, 0.2463, 0.2684], ["Al", 0.3619, 0.2676, 0.2556], ["Sm", 0.3794, 0.0168, 0.239], ["O", 0.8961, 0.3096, 0.5585], ["Al", 0.6322, 0.6861, 0.5842], ["O", 0.1722, 0.4595, 0.5004], ["Al", 0.5427, 0.1496, 0.0603], ["O", 0.9113, 0.4611, 0.8005], ["O", 0.6072, 0.3527, 0.5868], ["O", 0.7313, 0.584, 0.5306], ["Al", 0.8418, 0.7667, 0.7507], ["Sm", 0.9496, 0.3465, 0.3635], ["O", 0.979, 0.2687, 0.1274], ["Al", 0.3824, 0.3608, 0.0466], ["O", 0.3818, 0.3934, 0.6398], ["N", 0.7625, 0.3135, 0.3218], ["Sm", 0.5662, 0.5983, 0.8576], ["O", 0.6433, 0.2592, 0.0487], ["O", 0.0214, 0.9205, 0.048], ["O", 0.8987, 0.9042, 0.7968], ["O", 0.5114, 0.4518, 0.4162], ["Sm", 0.1928, 0.591, 0.3588], ["O", 0.7508, 0.6428, 0.2063], ["O", 0.3016, 0.1474, 0.7633], ["O", 0.2333, 0.9398, 0.1361], ["Al", 0.8539, 0.5478, 0.9213], ["Sm", 0.7079, 0.5015, 0.3485], ["Al", 0.6357, 0.3717, 0.9496], ["O", 0.0626, 0.9064, 0.2868], ["O", 0.8804, 0.0369, 0.2086], ["O", 0.4299, 0.1852, 0.3576], ["Sm", 0.0512, 0.3333, 0.9324], ["O", 0.3519, 0.8495, 0.5249], ["N", 0.3975, 0.2008, 0.1058], ["O", 0.18, 0.7004, 0.116], ["Sm", 0.3407, 0.0552, 0.5787]]}, "run_times": ["r²SCAN and HSE06 on the channel's crystal in our DFT code (8 atoms): 26 s on 16 vCPUs (Intel Xeon).", "melt, quench and vibrations of the glass with PET-MAD, 6 runs (109 atoms): 2,143 to 3,160 s each on 4 vCPUs (AMD EPYC).", "r²SCAN relaxation of the glass in our DFT code, 6 runs (109 atoms): 194 to 460 s each on 16 vCPUs (AMD EPYC, Intel Xeon).", "levels of the glass in our DFT code, once with HSE06 and twice with dielectric-dependent PBE0, 6 runs (109 atoms): 229 to 489 s each on 16 vCPUs (AMD EPYC, Intel Xeon).", "melt and quench of the insulator on the channel with PET-MAD, 10 runs (225 atoms): 534 to 1,779 s each on 16 vCPUs (AMD EPYC, Intel Xeon).", "r²SCAN relaxation of the stack in our DFT code, 10 runs (225 atoms): 132 to 338 s each on 16 vCPUs (AMD EPYC, Intel Xeon)."]}